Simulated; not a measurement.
{"formula": "MnCo4Zn2", "space_group": "Cmmm", "property": "magnetocrystalline anisotropy and orbital moments", "method": {"name": "r²SCAN with spin–orbit coupling, in the projected form, by second variation, summed by tetrahedra", "program": "dft", "known_error": "On 20 ferromagnetic metals in our tests, given their measured structures and orders, it had the measured easy direction for 16 and the anisotropy constant within a factor of two for 10, but another order can reverse its sign. r²SCAN has no unique form for spins that can tilt. On 60 random magnets with small cells, in the DFT code but with smearing, older PAW data and coarser k-meshes, the spin–orbit part in its multicollinear form, which we trust less, differed from the projected form's by a median of 21%, and had the other sign for 6. In the projected form, second variation came within 10% of self-consistent runs for 56 of the 58 of those that had both."}, "notes": ["These values belong to the calculated collinear order, which may well not be the real one, and another order would have others.", "Spin–orbit coupling is added to the collinear state by second variation. In r²SCAN the spin moments within atomic spheres are Mn 3.42, Co1 1.84, Co2 1.99, Zn −0.04 μB. The magnetic atoms are taken to be those of Mn, Co1 and Co2.", "The anisotropy is for 0 K, and includes the dipolar energy. We haven't tested the orbital moments against measurements.", "An element's sites are numbered as they come in the structure.", "The remaining notes are on the crystal's structure and ground state.", "r²SCAN puts the magnetic metals Cr, Fe and Co too low in energy beside many of their compounds, so one that has been made can seem unstable, most of all where that element is among its competing phases.", "r²SCAN can give a metal moments that are too large, or that the real one lacks, and can choose the wrong order."], "caution": "Some of these results are doubtful; see the notes after them.", "structure": {"cell": {"a": 2.801, "b": 21.91, "c": 2.844}, "sites": [["Mn", "2a", 0, 0, 0], ["Co", "4i", 0, 0.1283, 0], ["Co", "4j", 0, 0.4301, 0.5], ["Zn", "4j", 0, 0.3001, 0.5]], "relaxed_in": "r²SCAN", "starting_structure": "a calculated one from the Alexandria database"}, "values": {"anisotropy_constant_MJ_per_m3": 0.01, "anisotropy_energy_meV_per_magnetic_atom": 0.0011, "hard_axis": "b", "direction_is_clear_of_the_k_point_error": false, "spin_magnetisation_T": 1.4, "orbital_moments_μB": {"spins along c": {"Mn": 0.019, "Co1": 0.098, "Co2": 0.064}, "spins along a": {"Mn": 0.019, "Co1": 0.101, "Co2": 0.063}}}, "ground_state": {"method": "r²SCAN", "program": "dft", "energy_above_hull_meV_per_atom": 86, "magnetic_order": "ferromagnetic"}, "notes_on_the_results": {"notes": ["The easiest direction comes out as c. Spins along a cost 0.0011 meV per magnetic atom more, and along b, the hardest, 0.2285. The barrier between the first two is K = 0.010 MJ/m³, to within about 0.052 from the k-points and how they are summed. K is too near its error, so which direction is easier isn't settled.", "In meV per magnetic atom, the energy along a less that along c is made of +0.0038 from spin–orbit coupling in second variation with smearing, −0.0022 from removing the smearing and −0.0004 from the dipolar fields between the atoms (without a sample's shape). Half the change in each element's spin–orbit energy is Mn +0.0009, Co −0.0076, Zn +0.0103. That splits what two elements cause together equally between them, and would add up to the first part if second order were exact. The shares leave out what removing the smearing adds, so they are at best a rough guide to which element causes the anisotropy.", "Orbital moments are means over a site's atoms, projected on orthogonalised (Löwdin) atomic orbitals, in second variation, and positive where parallel to the atom's spin.", "The anisotropy field 2|K|/M would be 0.0183 T and the hardness 0.08, but no field, magnetic hardness or energy product is given as a value, since K's sign isn't settled.", "The elements' parts nearly cancel, so second variation may be far off a self-consistent result.", "The dipolar part is summed over the spin density of the run without spin–orbit coupling. It leaves out each atom's field on itself, taking an atom to be all the points that lie nearest to it.", "In its projected form, r²SCAN sees the spin density only along the direction that is being tested, so a tilt of the spins away from that direction has no exchange field.", "The finest k-mesh has 4,680 points. The directions' energies are summed on it by tetrahedra, which have no smearing but converge more slowly with the k-mesh. The density, the spin and orbital moments and the elements' shares have a Gaussian smearing of 0.1 eV. The PAW data and the cutoff, of 561 eV, are the defaults of the DFT code."]}, "run_times": {"this_property": ["r²SCAN single point (7 atoms, 585 k-points, spin-polarised): 82 s on 4 vCPUs (Intel Xeon).", "NumPy and SciPy, dipolar sum over the spin density: 6 s on 4 vCPUs (Intel Xeon).", "r²SCAN single point with force-theorem magnetic anisotropy, continued from the converged state (7 atoms, 585 k-points, 4,680-point k-mesh for the non-self-consistent bands, spin-polarised): 7.7 min on 4 vCPUs (Intel Xeon).", "Together these used 37 vCPU-minutes."]}}